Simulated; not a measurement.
{"formula": "LaTi2Al20", "space_group": "Fd-3m", "property": "sound speeds, the Debye temperature, and rough estimates of the thermal conductivity", "method": {"name": "Christoffel's equation for sound, starting from the crystal as relaxed in SCAN", "program": "VASP 6.6.1", "in_general": "The elastic constants, from strained cells in the ground state's own method, give the speeds and the Debye temperature. Cahill's model gives the conductivity of a glass, and Slack's formula a rough one for the crystal, with no scattering calculated and the anharmonicity guessed from Poisson's ratio. In our test on 51 measured crystals, with r²SCAN's elastic constants, Slack's was typically off by a factor of 2.6, either way. The ground state's own program gives the stresses. Our own scripts fit the elastic constants to them, and apply the published formulas."}, "structure": {"origin_choice": 2, "cell": {"a": 14.641}, "sites": [["La", "8a", 0.125, 0.125, 0.125], ["Ti", "16d", 0.5, 0.5, 0.5], ["Al", "16c", 0, 0, 0], ["Al", "48f", 0.4875, 0.125, 0.125], ["Al", "96g", 0.0591, 0.0591, 0.3261]], "relaxed_in": "SCAN", "starting_structure": "a measured one from the Crystallography Open Database"}, "values": {"longitudinal_sound_speed_of_a_polycrystal_in_km/s": null, "shear_sound_speed_of_a_polycrystal_in_km/s": null, "Debye_mean_of_the_sound_speeds_in_km/s": null, "highest_sound_speed_in_any_direction_in_km/s": null, "lowest_sound_speed_in_any_direction_in_km/s": null, "acoustic_impedance_of_a_polycrystal_in_MRayl": null, "Debye_temperature_from_the_elastic_constants_in_K": null, "least_lattice_thermal_conductivity_at_300_K_by_Cahill's_model_in_W/(m_K)": null, "lattice_thermal_conductivity_at_300_K_by_Slack's_formula_in_W/(m_K)": null}, "notes_on_the_results": {"notes": ["Sound, from the elastic constants by VASP's SCAN: not settled, since a strained cell's calculation failed."]}, "run_times": {"this_calculation": ["The learned potential PET-OMat, finite-difference Hessian to precondition DFT's relaxation (46 atoms): 12 s on 4 vCPUs (AMD EPYC).", "VASP, SCAN relaxation in a fixed cell for the elastic constants, unfinished (46 atoms, 6×6×6 k-mesh, spin-polarised): 5.0 h on 32 vCPUs (AMD EPYC).", "Together these used 160 vCPU-hours."]}}